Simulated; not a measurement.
{"formula": "C6H8FeN10O2S2", "space_group": "C2/c", "property": "magnetic ground state among collinear orders", "method": {"name": "r²SCAN+rVV10", "program": "dft", "known_error": "On metals of V to Ni other than oxides and halides in our tests, it told rightly whether a magnet has a net moment or is an antiferromagnet in 82 of 96, made strong magnets' net moments 14% too large on average, and gave moments to 13 of 22 that have no magnetic order. Its competing phases and elements may have used any of our builds. Put on one zero, their energies agreed within 0.13 meV per atom in nine of ten, but about one magnetic run in fifty ended in another state."}, "notes": ["The moments are spins alone, and a site's is that within a sphere whose radius is about 0.4 of its atom's shortest bond.", "A label such as N1 counts that element's sites, in the structure's order.", "Without a U, r²SCAN+rVV10 can turn an insulating salt or complex with moments into a metal.", "r²SCAN+rVV10 can give a metal moments that are too large, or that the real one lacks, and can choose the wrong order."], "caution": "Some of these results are doubtful; see the notes after them.", "values": {"magnetic_order": "ferromagnetic", "kind_of_order_is_decided_in_this_method": false, "net_moment_μB_per_formula_unit": 4.0, "magnetisation_T": 0.13, "site_moments_μB": {"Fe": 3.63, "N1": -0.06}, "spin_polarisation_at_fermi_level_percent": -100, "whole_band_gap_of_the_insulating_spin_eV": 2.12, "list_of_orders": [{"order": "parallel spins", "energy_meV_per_magnetic_atom": 0}, {"order": "spins opposed in none of the Fe–Fe pairs at 5.62 Å, half at 6.37 Å and none at 11.31 Å", "energy_meV_per_magnetic_atom": 0.3}, {"order": "spins opposed in none of the Fe–Fe pairs at 5.62 Å, all at 6.37 Å and none at 11.31 Å", "energy_meV_per_magnetic_atom": 0.6}, {"order": "spins opposed in all of the Fe–Fe pairs at 5.62 Å, half at 6.37 Å and half at 11.31 Å", "energy_meV_per_magnetic_atom": 9.6}]}, "structure": {"cell": {"a": 21.914, "b": 5.615, "c": 11.437, "beta": 99.34}, "sites": [["Fe", "4c", 0.25, 0.25, 0], ["C", "8f", 0.1105, 0.1214, 0.0039], ["C", "8f", 0.1158, 0.1758, 0.6278], ["C", "8f", 0.1483, 0.4225, 0.355], ["O", "8f", 0.2484, 0.0204, 0.8523], ["N", "8f", 0.0133, 0.0729, 0.5384], ["N", "8f", 0.0756, 0.0386, 0.5537], ["N", "8f", 0.1689, 0.0816, 0.046], ["N", "8f", 0.1723, 0.1062, 0.6244], ["N", "8f", 0.1949, 0.4838, 0.898], ["H", "8f", 0.0917, 0.2552, 0.9409], ["H", "8f", 0.1011, 0.3209, 0.6789], ["H", "8f", 0.2266, 0.0448, 0.7718], ["H", "8f", 0.2342, 0.3602, 0.6411], ["S", "8f", 0.0832, 0.3085, 0.2957]], "relaxed_in": "r²SCAN+rVV10", "starting_structure": "a measured one from the Crystallography Open Database"}, "ground_state": {"method": "r²SCAN+rVV10", "program": "dft", "energy_above_hull_meV_per_atom": 338}, "notes_on_the_results": {"notes": ["By their coarse meshes of k-points, the list's energies can be several meV off.", "The polarisation is averaged over about 0.1 eV, and is negative since it favours the minority spin.", "The magnetic order is undecided, since the lowest states are too close to rank with confidence. One of them has opposed spins and no net moment, and the values are for another.", "This is the lowest state found from eight collinear starts. The list's distances and energies, per Fe, are from rougher runs with fewer k-points, on the structure relaxed from parallel spins. With the full k-points, and relaxed only where that promised a gain, the best other state (spins opposed in none of the pairs at 5.62 Å, all at 6.37 Å and none at 11.31 Å) lies 0.6 meV per Fe higher. The list leaves out further states, from +17.5 up.", "The ground state's Fermi level lies about 0.3 eV above a gap of about 1.3 eV, with 2 electrons between them for every 58 atoms, and about 0.9 eV below a gap of about 1.4 eV, with 8 holes between them for every 58 atoms. It is a half-metal, with its gap in the majority spin."]}}